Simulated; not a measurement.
{"series": "on α-cristobalite SiO₂(101) with 4.9 single silanols per nm²: first GeCl₄ binds at O–H and loses Cl as HCl; and in this step a molecule binds to the grafted group, whose Cl leaves with one SiMe₃", "what_changes": "the molecule", "about": "These values are gathered from the members' own records, and the series may have further members that aren't given here. A pair of members is compared in the methods that have both. The methods disagree on it if two put it in opposite orders, each by more than any stated margin, and it's otherwise too close to tell if one is within that margin. Signs are counted likewise. A percentage is null where the mean size is within the margin. Agreement between methods doesn't show that they're right.", "quantities": [{"quantity": "the barrier from the lowest earlier minimum on the surface to the saddle, in eV", "methods_and_checks": ["Plane-wave PAW DFT on slabs in VASP 6.6.1, with no zero-point terms. A learned potential proposed the structures, r²SCAN+rVV10 converged them, and any other method is a single point on those. This sort of step hasn't been checked against measurements. Where 17 of our saddles' energies from the gas were set against experiments, mostly for small molecules on silicon and metals, r²SCAN+rVV10 was off by 0.38 eV on average (70% of their mean size), and too low in 16. On the same structures the error was 0.30 eV (55%) in rev-vdW-DF2, 0.28 eV (51%) in RPBE. These checks, and any counts of repeated searches, are from calculations in our DFT code, another code. On our DFT code's structures for 81 cases, VASP's barriers and energies differed from that code's by a mean 0.016 eV in r²SCAN+rVV10 (1.4% of their mean size), by 0.009 eV or less in HSE06-D3(BJ) and RPBE (under 1%), and by 0.031 eV in rev-vdW-DF2 (3%). In the 38 quickest of 64 cases that were repeated whole, r²SCAN+rVV10's values differed by a median 0.013 eV (1%). But three of those searches ended with another path or site, and had values up to fourfold, or 1.5 eV, apart. RPBE has no dispersion term, so can put a state that dispersion binds, as it does a large adsorbed molecule, far too high. The methods' agreement is therefore also counted without it. A value “on a cluster” is a hybrid's on the slab, corrected to the named method on a cluster that is cut from it, and so isn't independent of that hybrid's."], "members": [{"member": "Se(SiMe₃)₂", "r²SCAN+rVV10": 0.87, "HSE06-D3(BJ)": 0.92, "rev-vdW-DF2": 0.75, "RPBE": 1.09, "ωB97M-V on a cluster": 0.96}, {"member": "Te(SiMe₃)₂", "r²SCAN+rVV10": 0.79, "HSE06-D3(BJ)": 0.8, "rev-vdW-DF2": 0.66, "RPBE": 0.99, "ωB97M-V on a cluster": 0.85}], "agreement": {"margin": 0.03, "all methods but RPBE and ωB97M-V on a cluster": {"on_each_member's_sign": {"agree": 2, "disagree": 0}, "on_each_pair's_order": {"agree": 1, "disagree": 0}}, "all methods": {"on_each_member's_sign": {"agree": 2, "disagree": 0}, "on_each_pair's_order": {"agree": 1, "disagree": 0}}, "HSE06-D3(BJ) against r²SCAN+rVV10": {"on_each_member's_sign": {"agree": 2, "disagree": 0}, "on_each_pair's_order": {"agree": 1, "disagree": 0}, "mean_difference": 0.03, "mean_absolute_difference_as_percent_of_the_mean_size": 3.6, "mean_absolute_difference_in_changes_between_members_as_percent_of_their_mean_size": 50.0}, "rev-vdW-DF2 against r²SCAN+rVV10": {"on_each_member's_sign": {"agree": 2, "disagree": 0}, "on_each_pair's_order": {"agree": 1, "disagree": 0}, "mean_difference": -0.125, "mean_absolute_difference_as_percent_of_the_mean_size": 15.1, "mean_absolute_difference_in_changes_between_members_as_percent_of_their_mean_size": 12.5}, "RPBE against r²SCAN+rVV10": {"on_each_member's_sign": {"agree": 2, "disagree": 0}, "on_each_pair's_order": {"agree": 1, "disagree": 0}, "mean_difference": 0.21, "mean_absolute_difference_as_percent_of_the_mean_size": 25.3, "mean_absolute_difference_in_changes_between_members_as_percent_of_their_mean_size": 25.0}, "ωB97M-V on a cluster against r²SCAN+rVV10": {"on_each_member's_sign": {"agree": 2, "disagree": 0}, "on_each_pair's_order": {"agree": 1, "disagree": 0}, "mean_difference": 0.075, "mean_absolute_difference_as_percent_of_the_mean_size": 9.0, "mean_absolute_difference_in_changes_between_members_as_percent_of_their_mean_size": 37.5}}}, {"quantity": "the largest rise on the whole way from the reactants to the products, any desorption included, in eV", "methods_and_checks": ["Plane-wave PAW DFT on slabs in VASP 6.6.1, with no zero-point terms. A learned potential proposed the structures, r²SCAN+rVV10 converged them, and any other method is a single point on those. This sort of step hasn't been checked against measurements. Where 17 of our saddles' energies from the gas were set against experiments, mostly for small molecules on silicon and metals, r²SCAN+rVV10 was off by 0.38 eV on average (70% of their mean size), and too low in 16. On the same structures the error was 0.30 eV (55%) in rev-vdW-DF2, 0.28 eV (51%) in RPBE. These checks, and any counts of repeated searches, are from calculations in our DFT code, another code. On our DFT code's structures for 81 cases, VASP's barriers and energies differed from that code's by a mean 0.016 eV in r²SCAN+rVV10 (1.4% of their mean size), by 0.009 eV or less in HSE06-D3(BJ) and RPBE (under 1%), and by 0.031 eV in rev-vdW-DF2 (3%). In the 38 quickest of 64 cases that were repeated whole, r²SCAN+rVV10's values differed by a median 0.013 eV (1%). But three of those searches ended with another path or site, and had values up to fourfold, or 1.5 eV, apart. RPBE has no dispersion term, so can put a state that dispersion binds, as it does a large adsorbed molecule, far too high. The methods' agreement is therefore also counted without it. A value “on a cluster” is a hybrid's on the slab, corrected to the named method on a cluster that is cut from it, and so isn't independent of that hybrid's."], "members": [{"member": "Se(SiMe₃)₂", "r²SCAN+rVV10": 0.87, "HSE06-D3(BJ)": 0.92, "rev-vdW-DF2": 0.75, "RPBE": 1.61, "ωB97M-V on a cluster": 0.96}, {"member": "Te(SiMe₃)₂", "r²SCAN+rVV10": 0.79, "HSE06-D3(BJ)": 0.8, "rev-vdW-DF2": 0.66, "RPBE": 1.41, "ωB97M-V on a cluster": 0.85}], "agreement": {"margin": 0.03, "all methods but RPBE and ωB97M-V on a cluster": {"on_each_member's_sign": {"agree": 2, "disagree": 0}, "on_each_pair's_order": {"agree": 1, "disagree": 0}}, "all methods": {"on_each_member's_sign": {"agree": 2, "disagree": 0}, "on_each_pair's_order": {"agree": 1, "disagree": 0}}, "HSE06-D3(BJ) against r²SCAN+rVV10": {"on_each_member's_sign": {"agree": 2, "disagree": 0}, "on_each_pair's_order": {"agree": 1, "disagree": 0}, "mean_difference": 0.03, "mean_absolute_difference_as_percent_of_the_mean_size": 3.6, "mean_absolute_difference_in_changes_between_members_as_percent_of_their_mean_size": 50.0}, "rev-vdW-DF2 against r²SCAN+rVV10": {"on_each_member's_sign": {"agree": 2, "disagree": 0}, "on_each_pair's_order": {"agree": 1, "disagree": 0}, "mean_difference": -0.125, "mean_absolute_difference_as_percent_of_the_mean_size": 15.1, "mean_absolute_difference_in_changes_between_members_as_percent_of_their_mean_size": 12.5}, "RPBE against r²SCAN+rVV10": {"on_each_member's_sign": {"agree": 2, "disagree": 0}, "on_each_pair's_order": {"agree": 1, "disagree": 0}, "mean_difference": 0.68, "mean_absolute_difference_as_percent_of_the_mean_size": 81.9, "mean_absolute_difference_in_changes_between_members_as_percent_of_their_mean_size": 150.0}, "ωB97M-V on a cluster against r²SCAN+rVV10": {"on_each_member's_sign": {"agree": 2, "disagree": 0}, "on_each_pair's_order": {"agree": 1, "disagree": 0}, "mean_difference": 0.075, "mean_absolute_difference_as_percent_of_the_mean_size": 9.0, "mean_absolute_difference_in_changes_between_members_as_percent_of_their_mean_size": 37.5}}}, {"quantity": "the saddle's energy from the gas, in eV", "methods_and_checks": ["Plane-wave PAW DFT on slabs in VASP 6.6.1, with no zero-point terms. A learned potential proposed the structures, r²SCAN+rVV10 converged them, and any other method is a single point on those. This sort of step hasn't been checked against measurements. Where 17 of our saddles' energies from the gas were set against experiments, mostly for small molecules on silicon and metals, r²SCAN+rVV10 was off by 0.38 eV on average (70% of their mean size), and too low in 16. On the same structures the error was 0.30 eV (55%) in rev-vdW-DF2, 0.28 eV (51%) in RPBE. These checks, and any counts of repeated searches, are from calculations in our DFT code, another code. On our DFT code's structures for 81 cases, VASP's barriers and energies differed from that code's by a mean 0.016 eV in r²SCAN+rVV10 (1.4% of their mean size), by 0.009 eV or less in HSE06-D3(BJ) and RPBE (under 1%), and by 0.031 eV in rev-vdW-DF2 (3%). In the 38 quickest of 64 cases that were repeated whole, r²SCAN+rVV10's values differed by a median 0.013 eV (1%). But three of those searches ended with another path or site, and had values up to fourfold, or 1.5 eV, apart. RPBE has no dispersion term, so can put a state that dispersion binds, as it does a large adsorbed molecule, far too high. The methods' agreement is therefore also counted without it. A value “on a cluster” is a hybrid's on the slab, corrected to the named method on a cluster that is cut from it, and so isn't independent of that hybrid's."], "members": [{"member": "Se(SiMe₃)₂", "r²SCAN+rVV10": 0.24, "HSE06-D3(BJ)": 0.21, "rev-vdW-DF2": 0.17, "RPBE": 1.61, "ωB97M-V on a cluster": 0.27}, {"member": "Te(SiMe₃)₂", "r²SCAN+rVV10": -0.09, "HSE06-D3(BJ)": -0.23, "rev-vdW-DF2": -0.18, "RPBE": 1.41, "ωB97M-V on a cluster": -0.15}], "agreement": {"margin": 0.03, "all methods but RPBE and ωB97M-V on a cluster": {"on_each_member's_sign": {"agree": 2, "disagree": 0}, "on_each_pair's_order": {"agree": 1, "disagree": 0}}, "all methods": {"on_each_member's_sign": {"agree": 1, "disagree": 1}, "on_each_pair's_order": {"agree": 1, "disagree": 0}}, "HSE06-D3(BJ) against r²SCAN+rVV10": {"on_each_member's_sign": {"agree": 2, "disagree": 0}, "on_each_pair's_order": {"agree": 1, "disagree": 0}, "mean_difference": -0.085, "mean_absolute_difference_as_percent_of_the_mean_size": 51.5, "mean_absolute_difference_in_changes_between_members_as_percent_of_their_mean_size": 33.3}, "rev-vdW-DF2 against r²SCAN+rVV10": {"on_each_member's_sign": {"agree": 2, "disagree": 0}, "on_each_pair's_order": {"agree": 1, "disagree": 0}, "mean_difference": -0.08, "mean_absolute_difference_as_percent_of_the_mean_size": 48.5, "mean_absolute_difference_in_changes_between_members_as_percent_of_their_mean_size": 6.1}, "RPBE against r²SCAN+rVV10": {"on_each_member's_sign": {"agree": 1, "disagree": 1}, "on_each_pair's_order": {"agree": 1, "disagree": 0}, "mean_difference": 1.44, "mean_absolute_difference_as_percent_of_the_mean_size": 869.7, "mean_absolute_difference_in_changes_between_members_as_percent_of_their_mean_size": 39.4}, "ωB97M-V on a cluster against r²SCAN+rVV10": {"on_each_member's_sign": {"agree": 2, "disagree": 0}, "on_each_pair's_order": {"agree": 1, "disagree": 0}, "mean_difference": -0.015, "mean_absolute_difference_as_percent_of_the_mean_size": 27.3, "mean_absolute_difference_in_changes_between_members_as_percent_of_their_mean_size": 27.3}}}, {"quantity": "the adsorption energy, in eV", "methods_and_checks": ["Plane-wave PAW DFT on slabs in VASP 6.6.1, with no zero-point terms. A learned potential proposed the structures, r²SCAN+rVV10 converged them, and any other method is a single point on those. This sort of step hasn't been checked against measurements. Where 17 of our saddles' energies from the gas were set against experiments, mostly for small molecules on silicon and metals, r²SCAN+rVV10 was off by 0.38 eV on average (70% of their mean size), and too low in 16. On the same structures the error was 0.30 eV (55%) in rev-vdW-DF2, 0.28 eV (51%) in RPBE. These checks, and any counts of repeated searches, are from calculations in our DFT code, another code. On our DFT code's structures for 81 cases, VASP's barriers and energies differed from that code's by a mean 0.016 eV in r²SCAN+rVV10 (1.4% of their mean size), by 0.009 eV or less in HSE06-D3(BJ) and RPBE (under 1%), and by 0.031 eV in rev-vdW-DF2 (3%). In the 38 quickest of 64 cases that were repeated whole, r²SCAN+rVV10's values differed by a median 0.013 eV (1%). But three of those searches ended with another path or site, and had values up to fourfold, or 1.5 eV, apart. RPBE has no dispersion term, so can put a state that dispersion binds, as it does a large adsorbed molecule, far too high. The methods' agreement is therefore also counted without it. A value “on a cluster” is a hybrid's on the slab, corrected to the named method on a cluster that is cut from it, and so isn't independent of that hybrid's."], "members": [{"member": "Se(SiMe₃)₂", "r²SCAN+rVV10": -0.63, "HSE06-D3(BJ)": -0.71, "rev-vdW-DF2": -0.57, "RPBE": 0.52, "ωB97M-V on a cluster": -0.69}, {"member": "Te(SiMe₃)₂", "r²SCAN+rVV10": -0.88, "HSE06-D3(BJ)": -1.03, "rev-vdW-DF2": -0.85, "RPBE": 0.42, "ωB97M-V on a cluster": -1.0}], "agreement": {"margin": 0.03, "all methods but RPBE and ωB97M-V on a cluster": {"on_each_member's_sign": {"agree": 2, "disagree": 0}, "on_each_pair's_order": {"agree": 1, "disagree": 0}}, "all methods": {"on_each_member's_sign": {"agree": 0, "disagree": 2}, "on_each_pair's_order": {"agree": 1, "disagree": 0}}, "HSE06-D3(BJ) against r²SCAN+rVV10": {"on_each_member's_sign": {"agree": 2, "disagree": 0}, "on_each_pair's_order": {"agree": 1, "disagree": 0}, "mean_difference": -0.115, "mean_absolute_difference_as_percent_of_the_mean_size": 15.2, "mean_absolute_difference_in_changes_between_members_as_percent_of_their_mean_size": 28.0}, "rev-vdW-DF2 against r²SCAN+rVV10": {"on_each_member's_sign": {"agree": 2, "disagree": 0}, "on_each_pair's_order": {"agree": 1, "disagree": 0}, "mean_difference": 0.045, "mean_absolute_difference_as_percent_of_the_mean_size": 6.0, "mean_absolute_difference_in_changes_between_members_as_percent_of_their_mean_size": 12.0}, "RPBE against r²SCAN+rVV10": {"on_each_member's_sign": {"agree": 0, "disagree": 2}, "on_each_pair's_order": {"agree": 1, "disagree": 0}, "mean_difference": 1.23, "mean_absolute_difference_as_percent_of_the_mean_size": 162.3, "mean_absolute_difference_in_changes_between_members_as_percent_of_their_mean_size": 60.0}, "ωB97M-V on a cluster against r²SCAN+rVV10": {"on_each_member's_sign": {"agree": 2, "disagree": 0}, "on_each_pair's_order": {"agree": 1, "disagree": 0}, "mean_difference": -0.09, "mean_absolute_difference_as_percent_of_the_mean_size": 11.9, "mean_absolute_difference_in_changes_between_members_as_percent_of_their_mean_size": 24.0}}}, {"quantity": "the reaction energy, in eV", "methods_and_checks": ["Plane-wave PAW DFT on slabs in VASP 6.6.1, with no zero-point terms. A learned potential proposed the structures, r²SCAN+rVV10 converged them, and any other method is a single point on those. This sort of step hasn't been checked against measurements. Where 17 of our saddles' energies from the gas were set against experiments, mostly for small molecules on silicon and metals, r²SCAN+rVV10 was off by 0.38 eV on average (70% of their mean size), and too low in 16. On the same structures the error was 0.30 eV (55%) in rev-vdW-DF2, 0.28 eV (51%) in RPBE. These checks, and any counts of repeated searches, are from calculations in our DFT code, another code. On our DFT code's structures for 81 cases, VASP's barriers and energies differed from that code's by a mean 0.016 eV in r²SCAN+rVV10 (1.4% of their mean size), by 0.009 eV or less in HSE06-D3(BJ) and RPBE (under 1%), and by 0.031 eV in rev-vdW-DF2 (3%). In the 38 quickest of 64 cases that were repeated whole, r²SCAN+rVV10's values differed by a median 0.013 eV (1%). But three of those searches ended with another path or site, and had values up to fourfold, or 1.5 eV, apart. RPBE has no dispersion term, so can put a state that dispersion binds, as it does a large adsorbed molecule, far too high. The methods' agreement is therefore also counted without it. A value “on a cluster” is a hybrid's on the slab, corrected to the named method on a cluster that is cut from it, and so isn't independent of that hybrid's."], "members": [{"member": "Se(SiMe₃)₂", "note": "In RPBE another of its products lies lower.", "r²SCAN+rVV10": -0.92, "HSE06-D3(BJ)": -0.96, "rev-vdW-DF2": -0.9, "RPBE": -0.39}, {"member": "Te(SiMe₃)₂", "note": "In RPBE another of its products lies lower.", "r²SCAN+rVV10": -1.09, "HSE06-D3(BJ)": -1.14, "rev-vdW-DF2": -1.07, "RPBE": -0.54}], "agreement": {"margin": 0.03, "all methods but RPBE": {"on_each_member's_sign": {"agree": 2, "disagree": 0}, "on_each_pair's_order": {"agree": 1, "disagree": 0}}, "all methods": {"on_each_member's_sign": {"agree": 2, "disagree": 0}, "on_each_pair's_order": {"agree": 1, "disagree": 0}}, "HSE06-D3(BJ) against r²SCAN+rVV10": {"on_each_member's_sign": {"agree": 2, "disagree": 0}, "on_each_pair's_order": {"agree": 1, "disagree": 0}, "mean_difference": -0.045, "mean_absolute_difference_as_percent_of_the_mean_size": 4.5, "mean_absolute_difference_in_changes_between_members_as_percent_of_their_mean_size": 5.9}, "rev-vdW-DF2 against r²SCAN+rVV10": {"on_each_member's_sign": {"agree": 2, "disagree": 0}, "on_each_pair's_order": {"agree": 1, "disagree": 0}, "mean_difference": 0.02, "mean_absolute_difference_as_percent_of_the_mean_size": 2.0, "mean_absolute_difference_in_changes_between_members_as_percent_of_their_mean_size": 0.0}, "RPBE against r²SCAN+rVV10": {"on_each_member's_sign": {"agree": 2, "disagree": 0}, "on_each_pair's_order": {"agree": 1, "disagree": 0}, "mean_difference": 0.54, "mean_absolute_difference_as_percent_of_the_mean_size": 53.7, "mean_absolute_difference_in_changes_between_members_as_percent_of_their_mean_size": 11.8}}}]}